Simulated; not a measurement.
{"film": "amorphous In–Si oxide (In:Si = 14:1)", "defect": "a proton", "series": "Protons in whole cells of amorphous oxides, from film to film", "method": "Plane-wave PAW DFT in our DFT code, at the one k-point (¼, ¼, ¼) and at the film's own fixed lattice. r²SCAN found the structures, with the middle of a smooth cutoff at 330 eV in the searches and then at 540 eV. HSE06, DD-PBE0 and HISS are single points at those structures, at 510 eV. DD-PBE0 has 1/ε∞ = 0.252 of exact exchange, by the film's calculated ε∞, and HISS is a double range-separated hybrid. An even number of electrons was relaxed without spin, and then tested for a lower magnetic state in r²SCAN, but not in the hybrids. \"HSE06, relaxed\" has each structure converged again in HSE06. The search alone was at the k-point (½, ½, ½). A site is named by the metals about its O in the perfect film. The proton was relaxed from three starts on every O, and from more on the lower ones, with no anneal of the film. The hydride was relaxed in holes throughout the cell, and again about the lowest. A minimum or a hop wasn't kept if its atoms that move over 0.5 Å are 20 or more, and form a chain across the cell, and so join their own images. A glass can relax for good when it's disturbed. So at low or limiting minima the defect was undone and the film relaxed, and any gain of over 0.05 eV was added back there, and at each minimum that is nearer to that film than to the first. That test can miss a gain, so a low site may still owe some of its depth to one. It can also find a gain that a form hadn't taken, which puts that form too high. At −1, H was also searched throughout the cell as a hydroxyl beside two electrons that metals trap, mostly by drawing two metals together as the O between them made way, or by making room for a lone pair on any Sn, Sb or Ge. That search was at (¼, ¼, ¼), and passed over any form whose undoing left the glass itself lower. Each such form has its own correction for images. It had no hops, so how fast it arises is unknown. Hops between those minima were then tried in rounds, the likeliest to carry the flow first, by nudged elastic bands or from guessed saddles, and each saddle was converged and relaxed down both sides. It gets the lesser of their gains, and lies no lower than either. A converged elastic band also joins its own ends, at its top, and a low one that failed to was run longer, with twice the images. A band can step over a narrow saddle or a gain, or pass through a minimum or a hop that spans the cell, and so may join its ends too low. The search paired only minima whose O lie within 3.5 Å in the perfect film, and tried at most two hops between two O. But the film can shift two O together, so a last stage also allowed pairs whose O lie further apart, and any hop that was guessed to be low. It tried those that were likely to lower the way across, in up to six rounds. The long-range barrier is the top of the lowest way that was found from a site to its own periodic image, over the cell's lowest site, without the zero-point energy. The diffusivity D is that of one defect in equilibrium on the whole periodic network, as the mean of three axes. The search aims at the lowest way in any direction, so D is often that of one channel, which repeats from cell to cell. Rates are from harmonic transition-state theory with quantum modes and no thermal expansion, times Skodje and Truhlar's tunnelling factor for a parabolic barrier. A prefactor is one saddle's rate divided by exp(−barrier/kT), so it includes the zero-point energy, which the barrier leaves out. Every method's rate has r²SCAN's prefactor, in which any other mode within 15 cm⁻¹ of zero counts as 15. The modes are the whole cell's, at the search's settings. A site's share of the time includes its vibrations' free energy, and a rate from the lowest site counts only for that site's share. Only the sites and saddles that matter most were converged at 540 eV, and have their own hybrids and modes. The rest keep the search's energies, moved as those moved on average, though a hybrid can reorder them by a few tenths of an eV. A step's free energy is never taken as lower than that of either end. Where unconverged minima more than halved D in that way, the weightiest were converged too. A missed hop would make D too low, and a missed deeper site too high. A real film also has rarer and deeper sites than one cell, and other defects that trap, so fewer defects should move more slowly there. A formation energy has the Fermi level at the same method's conduction edge, with the atoms at rest, counts O from ½O₂ and H from ½H₂, and has Kumagai and Oba's correction for a charge's images, as the mean over the cell's converged structures at that charge. The level is the Fermi level at which the lowest forms that were found at the two charges tie, wherever they lie in the cell. It's counted from that edge, so one in the gap is negative. D at the edge is for the Fermi level at the conduction edge, if the proton freely becomes the cell's lowest hydride or, where that was searched, its lowest hydroxyl beside two trapped electrons, which are assumed not to move. It counts H's own three modes in each. A hydride can in fact hop, which may raise it by several decades where the (+1/−1) level is in the gap, while a lower form at −1 would lower it. A metal counts as bonded to O and to H within 2.65 and 2.45 Å for In and 2.15 and 1.95 Å for Si. A bond to O is broken or made if it passes that by 0.15 Å on both sides.", "film's_making": "The film is modelled by 6 cubic and periodic cells of 152 atoms, with no surface and no hydrogen of their own. They're fully oxidised (In at +3, Si at +4), so no cation dopes them, and they have no carriers. A learned potential cooled each from a melt, at 30 K/ps from 1,900 to 700 K, at no pressure. Its cations began mixed at random, and cells so small can't show whether they would separate. 1 more of this film's cells was dropped for beginning to crystallise. r²SCAN relaxed the cells to zero pressure, though a cube keeps a shear stress, mostly of 1 to 2 GPa, and aged them: it put a vacancy (neutral, and +2) or a proton at each O, or a hydride beside each metal atom, relaxed, undid that and relaxed again, and kept forms that were over 0.04 eV lower with no O–O or metal–metal bond. A wider search can still find lower ones. A sputtered or ALD film isn't made so, and its structure may differ.", "known_errors": "The following tests are of the same methods in amorphous In–Ga–Zn oxides, and not in this film. In six cells of different compositions, r²SCAN's search went on with more starts at every O and about 70% more hops, but within its limits on which minima it pairs. That moved the barrier by at most 0.04 eV (3%), and D at 300 °C by at most 0.4 of a decade. An anneal by a learned potential, of 32 ps at up to 900 K, then led to a deeper site in two, by 0.12 and 0.18 eV (9 and 15% of the barrier, and about a decade in D), or in all six, by up to 0.5, if changes that span the cell count. In 14 cells the lowest site and the two weightiest saddles were converged again in a cell eight times as large, in r²SCAN at the lower cutoff and with no new search. The heights of 27 saddles moved by 0.12 eV (root mean square; 9% of the mean barrier), and by up to 0.3, while 1 didn't converge. None of those cells was of lowered density. Some of a site's depth in a hybrid may be a gain of the film's that r²SCAN lacks. The remaining tests were of single hops in such films. At the full cutoff and with opposite finite differences, 12 hops' r²SCAN prefactors moved by 0.08 of a decade (root mean square; 20%), but the harmonic approximation itself wasn't tested. At the same structures, 31 r²SCAN barriers differed in VASP by 0.05 eV (root mean square; 6%). Against the RPA at the same structures, 36 barriers of defects with H were on average 12% lower in r²SCAN, and 7 to 8% in HSE06 and DD-PBE0, while HISS's scattered by 12%. For 24 of bare vacancies, the root mean square difference was 5% in HSE06 and DD-PBE0, 10% in r²SCAN and 14% in HISS.", "lab_check": "Nothing that this method gives for defects in this film has been checked against measurements. Against six measured amorphous oxides with Sn or Mg, HSE06's gaps were on average 31% too narrow, and HISS's and DD-PBE0's 12 and 15% off (root mean squares). What follows is of the same method in oxides of In, Ga and Zn alone. For H⁺ in crystalline In₂O₃, HSE06's diffusivity at 450 °C was 6 times the measured one, within our bar of 30 times, but its activation energy was 44% (0.21 eV) too high, which misses our bar of 25%. In amorphous InGaZnO₄, HSE06's diffusivity (a geometric mean of eight cells) was off from four measured ones by a factor of 12 (from the logarithms' root mean square), within the bar of 30, being about 12 times too low at 100 °C and 19 times too high at 400. Its activation energy was 54% (0.44 eV) over the slope through those four, which misses the bar of 25%, and the other methods' were 46 to 68% over. The search was widened after the first comparison, in which HSE06 had a factor of 14 and 61%. The four are from one study, by way of a later paper's figure, of films rich in H whose ratio we took to be 1:1:1, and don't lie on one line: deuterium's slope up to 200 °C is 0.89 eV, and H's from 300 °C is 1.29. In crystalline ZnO, where we set no bar as measured slopes disagree, HSE06's diffusivity at 300 °C was about 85 times two measured ones, which traps may lower. Models of films' anneals and transistors' drift that were built on like calculations have missed their tests against measurements.", "cell": {"name": "cell 4", "atoms": "In56 Si4 O92", "side_Å": 12.58, "film's_density_g/cm³": 6.66, "defects_per_cm³": "5e+20"}, "search": "414 relaxations and 366 tried hops (6 of them in the last stage) gave 278 minima and 260 saddles that were kept. Of those, 8 sites and 13 tops were converged at 540 eV and kept, which in r²SCAN at 300 °C have 97% of the defect's time and 86% of the resistance. The main ones are given.", "lowest_sites": [{"site": "O 150 (In3)", "hydrogen": [{"nearest_O_Å": 0.998, "next_O_Å": 1.66, "between_those_O_Å": 2.64, "nearest_O's_metals": "In at 2.12 Å (6 O), In at 2.31 Å (6 O), In at 2.36 Å (6 O)", "Bader_charge_e": 0.62}], "film's_change": {"furthest_move": "O by 0.63 Å", "move_over_0.5_Å": "1 O", "bonds_made": "1 In–O"}, "over_the_lowest_eV": {"r²SCAN": 0.0, "HSE06": 0.0, "DD-PBE0": 0.0, "HISS": 0.0, "HSE06, relaxed": 0.0}, "share_of_the_defect's_time_in_r²SCAN": {"100 °C": "17%", "400 °C": "12%"}}, {"site": "O 101 (In3)", "hydrogen": [{"nearest_O_Å": 0.978, "next_O_Å": 2.12, "between_those_O_Å": 3.07, "nearest_O's_metals": "In at 2.24 Å (6 O), In at 2.24 Å (6 O), In at 2.48 Å (6 O)", "Bader_charge_e": 0.58}], "film's_change": {"furthest_move": "O by 0.47 Å", "bonds_broken": "2 In–O", "bonds_made": "5 In–O"}, "over_the_lowest_eV": {"r²SCAN": 0.03, "HSE06": 0.15, "DD-PBE0": 0.15, "HISS": 0.28, "HSE06, relaxed": 0.18}, "share_of_the_defect's_time_in_r²SCAN": {"100 °C": "74%", "400 °C": "62%"}}], "lowest_way_across_in_r²SCAN": {"steps": 20, "sites": "O 150 (In3), O 89 (In3), O 101 (In3), O 104 (In4), O 125 (In5), O 97 (In4), O 96 (In4), O 150 (In3)"}, "limiting_steps": [{"step": "the proton moves to another O", "top": "a saddle", "sites": ["In4", "In4"], "H_moves_Å": 2.58, "film's_change": {"furthest_move": "In by 0.68 Å", "move_over_0.5_Å": "2 In and 1 O", "bonds_broken": "3 In–O", "bonds_made": "3 In–O"}, "hydrogen": [{"nearest_O_Å": 1.208, "next_O_Å": 1.24, "between_those_O_Å": 2.42, "nearest_O's_metals": "In at 2.16 Å (6 O), In at 2.27 Å (6 O), In at 2.28 Å (6 O)", "Bader_charge_e": 0.58}], "atoms_within_3.5_Å_of_the_moving_H_xyz": "H 0.00 0.00 0.00; O -1.05 -0.10 0.59; O 0.99 -0.27 -0.70; In -0.21 -2.16 0.11; In -2.00 0.41 -1.28; In 2.29 0.20 0.86; O 1.02 1.42 1.97; In -0.18 2.62 0.66; O -1.22 -1.84 -1.73; O 1.23 -1.95 1.68; O 1.05 2.64 -1.10; O -1.89 2.40 -0.56; O -0.79 0.57 -3.00; In 1.09 1.39 -2.74; In -2.29 0.30 2.46", "imaginary_wavenumber_cm⁻¹": 1049, "over_the_lowest_site_eV": {"r²SCAN": 1.15, "HSE06": 1.22, "DD-PBE0": 1.23, "HISS": 1.36, "HSE06, relaxed": 1.22}, "prefactor_from_r²SCAN's_lowest_site_THz": {"100 °C": 4400.0, "200 °C": 1500.0, "300 °C": 800.0, "400 °C": 540.0}, "share_of_the_network's_resistance_in_r²SCAN": {"100 °C": "63%", "400 °C": "43%"}}, {"step": "the proton moves to another O", "top": "a saddle", "sites": ["In3", "In4"], "H_moves_Å": 2.6, "film's_change": {"furthest_move": "In by 0.59 Å", "move_over_0.5_Å": "2 In", "bonds_broken": "3 In–O", "bonds_made": "1 In–O"}, "hydrogen": [{"nearest_O_Å": 1.213, "next_O_Å": 1.26, "between_those_O_Å": 2.46, "nearest_O's_metals": "In at 2.13 Å (6 O), In at 2.18 Å (6 O), In at 2.39 Å (6 O)", "Bader_charge_e": 0.6}], "atoms_within_3.5_Å_of_the_moving_H_xyz": "H 0.00 0.00 0.00; O -0.70 0.62 -0.77; O 0.83 -0.45 0.84; In 1.12 1.70 -0.97; O -1.47 -1.80 0.10; In -2.22 0.42 0.78; In -0.44 -1.95 1.98; O 0.90 2.51 0.95; In 2.37 -1.60 -0.18; O -1.34 -0.08 2.63; In -1.03 -2.26 -1.91; O 1.20 -2.27 -1.81; O 3.08 0.27 -0.63; In 1.93 0.18 2.53; O 1.54 0.57 -2.80", "imaginary_wavenumber_cm⁻¹": 1082, "over_the_lowest_site_eV": {"r²SCAN": 1.1, "HSE06": 1.15, "DD-PBE0": 1.15, "HISS": 1.23, "HSE06, relaxed": 1.16}, "prefactor_from_r²SCAN's_lowest_site_THz": {"100 °C": 1800.0, "200 °C": 610.0, "300 °C": 330.0, "400 °C": 220.0}, "share_of_the_network's_resistance_in_r²SCAN": {"100 °C": "29%", "400 °C": "15%"}}, {"step": "the proton moves to another O", "top": "a saddle", "sites": ["In4", "In4"], "H_moves_Å": 1.73, "film's_change": {"furthest_move": "O by 0.92 Å", "move_over_0.5_Å": "3 O and 2 In", "bonds_broken": "6 In–O", "bonds_made": "3 In–O"}, "hydrogen": [{"nearest_O_Å": 1.198, "next_O_Å": 1.24, "between_those_O_Å": 2.42, "nearest_O's_metals": "In at 2.18 Å (6 O), In at 2.22 Å (6 O), In at 2.32 Å (6 O), In at 2.57 Å (6 O)", "Bader_charge_e": 0.61}], "atoms_within_3.5_Å_of_the_moving_H_xyz": "H 0.00 0.00 0.00; O -0.97 -0.69 -0.14; O 1.01 0.59 0.43; In -0.31 -0.89 1.96; O -0.86 1.80 -1.30; In -2.02 1.59 0.42; In -0.83 -1.15 -2.26; O 1.59 -2.09 0.61; In 2.62 -0.59 -0.50; O -1.14 1.05 2.30; O 1.41 -1.22 -2.13; In 1.11 2.38 -1.12; In 2.12 1.31 2.09; In -3.02 -1.67 0.32", "imaginary_wavenumber_cm⁻¹": 933, "over_the_lowest_site_eV": {"r²SCAN": 1.22, "HSE06": 1.27, "DD-PBE0": 1.27, "HISS": 1.36, "HSE06, relaxed": 1.25}, "prefactor_from_r²SCAN's_lowest_site_THz": {"100 °C": 13000.0, "200 °C": 4700.0, "300 °C": 2600.0, "400 °C": 1800.0}, "share_of_the_network's_resistance_in_r²SCAN": {"100 °C": "5%", "400 °C": "10%"}}, {"step": "the proton turns on its O", "top": "a saddle", "sites": ["In3"], "H_moves_Å": 2.36, "film's_change": {"furthest_move": "O by 0.72 Å", "move_over_0.5_Å": "1 O", "bonds_broken": "2 In–O", "bonds_made": "3 In–O"}, "hydrogen": [{"nearest_O_Å": 0.959, "next_O_Å": 2.33, "between_those_O_Å": 3.2, "nearest_O's_metals": "In at 2.12 Å (5 O), In at 2.21 Å (6 O)", "Bader_charge_e": 0.52}], "atoms_within_3.5_Å_of_the_moving_H_xyz": "H 0.00 0.00 0.00; O 0.23 0.69 0.63; In -0.38 -2.08 0.54; O 0.61 -1.80 -1.36; O -1.97 -1.18 -0.54; In -0.03 2.32 -0.84; O 0.18 0.92 -2.37; In -1.01 -0.77 -2.33; In -0.38 0.49 2.65; O 1.06 -1.67 2.02; O -1.54 -1.46 2.21; In 2.68 -1.12 -1.48; O -0.99 2.98 0.94; O -2.32 2.03 -1.21; O 2.27 2.35 -0.83; O 3.39 0.08 0.08", "imaginary_wavenumber_cm⁻¹": 655, "over_the_lowest_site_eV": {"r²SCAN": 1.14, "HSE06": 1.09, "DD-PBE0": 1.09, "HISS": 1.06, "HSE06, relaxed": 1.11}, "prefactor_from_r²SCAN's_lowest_site_THz": {"100 °C": 8.4, "200 °C": 8.3, "300 °C": 8.6, "400 °C": 8.9}, "share_of_the_network's_resistance_in_r²SCAN": {"100 °C": "0%", "400 °C": "1%"}, "sets_the_barrier_in": ["r²SCAN", "HSE06", "DD-PBE0", "HSE06, relaxed"]}, {"step": "the proton turns on its O", "top": "a saddle", "sites": ["In5"], "H_moves_Å": 0.96, "film's_change": {"furthest_move": "O by 0.56 Å", "move_over_0.5_Å": "2 O", "bonds_broken": "2 In–O"}, "hydrogen": [{"nearest_O_Å": 0.971, "next_O_Å": 1.88, "between_those_O_Å": 2.69, "nearest_O's_metals": "In at 2.10 Å (6 O), In at 2.17 Å (5 O)", "Bader_charge_e": 0.6}], "atoms_within_3.5_Å_of_the_moving_H_xyz": "H 0.00 0.00 0.00; O 0.92 -0.31 0.08; O -1.09 0.96 -1.19; In -1.59 -2.04 0.45; In -0.09 -0.16 -2.62; In -0.27 2.61 -0.28; O -1.62 -0.62 2.04; In 2.05 -0.34 1.93; O -1.06 -2.13 -1.59; In 2.33 -1.48 -0.94; O 0.67 1.27 2.60; O 0.00 -2.70 1.75; O 1.72 3.02 0.06", "imaginary_wavenumber_cm⁻¹": 161, "over_the_lowest_site_eV": {"r²SCAN": 1.02, "HSE06": 1.04, "DD-PBE0": 1.04, "HISS": 1.09, "HSE06, relaxed": 1.06}, "prefactor_from_r²SCAN's_lowest_site_THz": {"100 °C": 8.7, "200 °C": 8.0, "300 °C": 7.8, "400 °C": 7.7}, "share_of_the_network's_resistance_in_r²SCAN": {"100 °C": "0%", "400 °C": "1%"}, "sets_the_barrier_in": ["HISS"]}], "long-range_barrier_eV": {"r²SCAN": 1.14, "HSE06": 1.09, "DD-PBE0": 1.09, "HISS": 1.09, "HSE06, relaxed": 1.1}, "its_range_across_methods": {"eV": 0.05, "percent_of_their_mean": 4}, "that_barrier_plus_the_lowest_site's_formation_energy_eV": {"r²SCAN": -0.3, "HSE06": -0.25, "DD-PBE0": 0.06, "HISS": 0.09, "HSE06, relaxed": -0.22}, "level_(+1/−1)_between_the_lowest_forms,_with_H⁻_alone_at_−1,_from_the_conduction_edge_eV": {"r²SCAN": 1.56, "HSE06": 1.43, "DD-PBE0": 1.12, "HISS": 1.05, "HSE06, relaxed": 1.41}, "that_level_with_the_lower_of_H⁻_and_a_hydroxyl_beside_two_trapped_electrons_eV": {"r²SCAN": 1.02, "HSE06": 0.9, "DD-PBE0": 0.59, "HISS": 0.63, "HSE06, relaxed": 0.87}, "methods_agree_on_that_one's_sign": true, "note_on_it": "In r²SCAN it rests on a shallow trap, whose electrons the band may take in a larger cell.", "diffusivity": {"100 °C": {"log10_of_D_in_cm²/s": {"r²SCAN": -15.1, "HSE06": -15.2, "DD-PBE0": -15.3, "HISS": -16.2, "HSE06, relaxed": -15.2}, "range_in_decades": 1.1, "log10_of_D_at_the_edge": "the same", "proton's_over_deuteron's_in_r²SCAN": 5.2}, "200 °C": {"log10_of_D_in_cm²/s": {"r²SCAN": -12.3, "HSE06": -12.3, "DD-PBE0": -12.4, "HISS": -13.1, "HSE06, relaxed": -12.3}, "range_in_decades": 0.8, "log10_of_D_at_the_edge": "the same", "proton's_over_deuteron's_in_r²SCAN": 3.3}, "300 °C": {"log10_of_D_in_cm²/s": {"r²SCAN": -10.5, "HSE06": -10.5, "DD-PBE0": -10.5, "HISS": -11.0, "HSE06, relaxed": -10.4}, "range_in_decades": 0.6, "log10_of_D_at_the_edge": "the same", "proton's_over_deuteron's_in_r²SCAN": 2.5}, "400 °C": {"log10_of_D_in_cm²/s": {"r²SCAN": -9.2, "HSE06": -9.1, "DD-PBE0": -9.2, "HISS": -9.5, "HSE06, relaxed": -9.1}, "range_in_decades": 0.4, "log10_of_D_at_the_edge": "the same", "proton's_over_deuteron's_in_r²SCAN": 2.1}}, "Arrhenius_fit_of_D": {"activation_energy_eV": {"r²SCAN": 0.97, "HSE06": 1.01, "DD-PBE0": 1.02, "HISS": 1.11, "HSE06, relaxed": 1.02}, "log10_of_D0_in_cm²/s": {"r²SCAN": -2.0, "HSE06": -1.6, "DD-PBE0": -1.5, "HISS": -1.2, "HSE06, relaxed": -1.5}}, "notes": ["The defect was undone at 61 minima of charge +1, and the film gained under 0.05 eV at each."], "run_times": ["rough r²SCAN relaxations of a search, in our DFT code, 67 runs (152 atoms): 30 to 441 s each on 4 vCPUs (AMD EPYC, Intel Xeon).", "rough r²SCAN searches for saddles, from guesses or nudged elastic bands, with their descents, in our DFT code, 366 runs (153 atoms): 72 to 3,487 s each on 4 vCPUs (AMD EPYC, Intel Xeon).", "r²SCAN relaxation and single point, in our DFT code, 8 runs (153 atoms): 117 to 293 s each on 8 vCPUs (AMD EPYC, Intel Xeon).", "single points in HSE06, DD-PBE0, HISS, with the search for lower states, in our DFT code, 19 runs (153 atoms): 35 to 85 s each on one H100.", "HSE06 relaxation and single point, in our DFT code, 8 runs (153 atoms): 19 to 30 s each on one H100.", "the whole cell's rough r²SCAN force constants, by finite differences, in our DFT code, 18 runs (153 atoms): 98 to 165 s each on one H100.", "the whole cell's rough r²SCAN force constants, by finite differences, in our DFT code, 3 runs (153 atoms): 1,443 to 1,803 s each on 16 vCPUs (AMD EPYC).", "r²SCAN saddle search and single point, in our DFT code, 13 runs (153 atoms): 167 to 502 s each on 8 vCPUs (AMD EPYC, Intel Xeon).", "HSE06 saddle search and single point, in our DFT code, 11 runs (153 atoms): 27 to 42 s each on one H100.", "single points in HSE06, DD-PBE0, HISS, with the search for lower states, in our DFT code, 2 runs (153 atoms): 615 to 2,119 s each on 16 vCPUs (AMD EPYC, Intel Xeon).", "HSE06 saddle search and single point, in our DFT code, 2 runs (153 atoms): 649 to 759 s each on 16 vCPUs (AMD EPYC, Intel Xeon).", "the molecule H₂ in each method, in our DFT code (2 atoms): 55 s on one H200."]}